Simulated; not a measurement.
{"formula": "Cs3Hg2F7", "space_group": "I4/mmm", "property": "relaxed structure and formation energy", "method": {"name": "r²SCAN", "program": "dft", "known_error": "On oxides and halides in our tests, it missed measured formation enthalpies by 0.07 eV per atom and volumes by 1% on average. Its competing phases and elements may have used any of our builds. Put on one zero, their energies agreed within 0.13 meV per atom in nine of ten, but about one magnetic run in fifty ended in another state."}, "notes": ["A learned potential took the relaxation's first steps, and DFT finished it. No distortion of lower symmetry was looked for, except any that an order of spins or orbitals brings, so the crystal may be unstable against one.", "The values with spin–orbit coupling rest on a further run, with no atom moved. All the others leave it out.", "The hull is built from a list of measured and predicted phases of these elements, in the same method. Most of those were relaxed by a learned potential and then loosely by DFT, which in a few left the potential's cell as it was.", "A label such as Cs1 counts that element's sites, in the structure's order.", "The formation energy is relative to bcc Cs, solid Hg and F₂ molecules.", "Our list of phases has no other structure of this formula, so none was compared.", "The gap of a halide in r²SCAN is typically 25 to 35% too narrow, by our tests.", "With spin–orbit coupling a gap in r²SCAN is usually too narrow, so it needn't be nearer the real one than the gap without."], "structure": {"cell": {"a": 4.619, "c": 23.625}, "sites": [["Cs", "2a", 0, 0, 0], ["Cs", "4e", 0, 0, 0.1835], ["Hg", "4e", 0, 0, 0.4032], ["F", "2b", 0, 0, 0.5], ["F", "4e", 0, 0, 0.3079], ["F", "8g", 0, 0.5, 0.0949]], "relaxed_in": "r²SCAN", "before_relaxation": {"source": "a calculated one, made by putting other elements into a structure from the Materials Project or the Crystallography Open Database and relaxing it with the learned potential PET-OMat", "space_group": "I4/mmm", "cell": {"a": 4.723, "c": 23.908}, "sites": [["Cs", "2a", 0, 0, 0], ["Cs", "4e", 0, 0, 0.1833], ["Hg", "4e", 0, 0, 0.4029], ["F", "2b", 0, 0, 0.5], ["F", "4e", 0, 0, 0.3075], ["F", "8g", 0, 0.5, 0.0954]]}}, "values": {"formation_energy_eV_per_atom": -2.324, "energy_above_hull_meV_per_atom": 0, "cohesive_energy_eV_per_atom": 3.08, "band_gap_eV": 1.89, "gap_is_direct": false, "least_direct_gap_eV": 3.47, "density_g_per_cm3": 6.15, "volume_Å3_per_atom": 21.0, "magnetic_order": "none", "formation_energy_with_spin_orbit_eV_per_atom": -2.315, "band_gap_with_spin_orbit_eV": 1.78, "least_direct_gap_with_spin_orbit_eV": 3.34, "dimensions_of_bonding": 3, "is_polar": false, "nearest_neighbours_Å": {"Hg–F": 2.25, "Cs–F": 2.94}, "neighbours": {"Cs1": "12 F (8 at 3.22 and 4 at 3.27 Å) [CsF₁₂ cuboctahedron]", "Cs2": "9 F (1 at 2.94, 4 at 3.12 and 4 at 3.27 Å)", "Hg": "6 F (1 at 2.25, 1 at 2.29 and 4 at 2.31 Å) [HgF₆ octahedron]", "F1": "2 Hg at 2.29 Å (180° apart) and 4 Cs at 3.27 Å", "F2": "1 Hg at 2.25 Å and 5 Cs (1 at 2.94 and 4 at 3.27 Å)", "F3": "2 Hg at 2.31 Å (178° apart) and 4 Cs (2 at 3.12 and 2 at 3.22 Å)"}, "shortest_distances_of_other_pairs_Å": {"Cs–Hg": 3.86}, "lowest_mixture_of_other_formulas": [{"formula": "Cs4Hg3F10", "space_group": "I4/mmm", "share_of_atoms": 0.708, "formation_energy_eV_per_atom": -2.289, "structure_is_by_analogy": true}, {"formula": "Cs2HgF4", "space_group": "I4/mmm", "share_of_atoms": 0.292, "formation_energy_eV_per_atom": -2.41, "structure_is_from": "the Materials Project"}], "energy_above_that_mixture_meV_per_atom": 0}, "notes_on_the_results": {"notes": ["Through its 6 F, Hg shares corners with 5 Hg (Hg–F–Hg 178 to 180°). That count leaves out Cs.", "The relaxed crystal is itself among the listed phases, one from OQMD.", "No moments survive from a start with parallel spins.", "The band gap is indirect, from the zone-boundary point k = (0.5, 0.5, 0.5) to Γ. The least direct gap lies at a point near k = (0.18, 0, 0). Here k is in the reciprocal axes of the conventional cell."]}, "run_times": {"relaxation_and_ground_state": ["The learned potential PET-MAD, first guess at the structure, which DFT may not use (12 atoms): 12 s on 4 vCPUs (Intel Xeon).", "r²SCAN single point, 3 runs (12 atoms): from 5 s (25 k-points) to 10 s (49 k-points, spin-polarised) on 4 vCPUs (AMD EPYC), summing to 23 s.", "r²SCAN relaxation (12 atoms, 49 k-points, 5 steps): 13 s on 4 vCPUs (AMD EPYC).", "r²SCAN single point with band energies, 4 runs (12 atoms, 49 k-points): from 9 s (bands at 31 k-points) to 12 s (bands at 49 k-points) on 4 vCPUs (AMD EPYC), summing to 43 s.", "r²SCAN+SOC single point with band energies, 2 runs (12 atoms, 25 k-points): 7 s (bands at 10 k-points) and 9 s (with a search for the band edges over many further k-points) on 16 vCPUs (AMD EPYC).", "Together these used 10 vCPU-minutes."]}}